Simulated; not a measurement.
{"formula": "C10H14Cl4N4Zn", "space_group": "C2/c", "property": "orbital make-up of the electronic states", "method": {"name": "r²SCAN+rVV10, with Löwdin's projections of the states", "program": "our DFT code", "known_error": "In our tests on 61 crystals, our DFT code and VASP agreed within 0.05 eV on a centre and 1 point on a share nine times in ten, but another choice of orbitals often changes a share by 10 to 60% of itself, and typically moves a centre by 0.1 eV, or by 0.3 for an early metal's d and 0.7 for a metal's p."}, "notes": ["Our DFT code projects the states on free atoms' orbitals, made orthogonal by Löwdin's method, and our own script averages over energy, so counts and shares are approximate.", "A shell's centre is the mean energy of the middle 80% of its filled states, over all its element's atoms, and its marks are the means around their 10% and 90% points. Its count includes its share of the bonds, so a formally empty shell has one too.", "In our tests against measurement (in arXiv:1505.05245 and arXiv:2007.11150), r²SCAN put the d states of Zn and Cd 1.6 to 3.2 eV too high.", "Energies are from the valence-band top, and states are counted down to −12 eV, or −17 for Zn 3d. A shell may have gaps between its marks, so its centre is a mean and needn't be a level. Weight in a distant band can pull a mark far out, and the centre too.", "The shares of the highest filled and the lowest empty state are means over any states that are degenerate with them. Those within 0.3 eV can differ, since a flatter band nearby can outweigh that state.", "The rest of the states lies in shells that aren't named, such as most elements' outer s, or in no orbital, as between the atoms. Most metals' empty p shells aren't projected on, so their neighbours' counts and shares take in part of that weight.", "The remaining notes are on the crystal's structure and ground state.", "In a crystal of molecules, the gap in r²SCAN+rVV10 was typically 35 to 45% narrower than by G₀W₀ in our tests."], "caution": "Some of these results are doubtful; see the notes after them.", "values": {"filled_shells": {"Zn 3d": {"electrons_per_atom": 10.0, "centre_eV": -5.33, "lower_mark_eV": -5.4, "upper_mark_eV": -4.0}, "C 2p": {"electrons_per_atom": 2.8, "centre_eV": -5.32, "lower_mark_eV": -10.2, "upper_mark_eV": -1.5}, "N 2p": {"electrons_per_atom": 3.9, "centre_eV": -6.33, "lower_mark_eV": -10.8, "upper_mark_eV": -1.1}, "H 1s": {"electrons_per_atom": 0.6, "centre_eV": -6.72, "lower_mark_eV": -10.7, "upper_mark_eV": -3.8}, "Cl 3p": {"electrons_per_atom": 5.7, "centre_eV": -1.68, "lower_mark_eV": -3.6, "upper_mark_eV": -1.1}}, "shares_within_0.3_eV_of_the_valence_band_top_percent": {"C 2p": 58, "N 2p": 38, "Cl 3p": 3, "the rest": 1}, "shares_within_0.3_eV_of_the_conduction_band_bottom_percent": {"C 2p": 76, "N 2p": 18, "the rest": 5}, "shares_of_the_highest_filled_state_percent": {"C 2p": 63, "N 2p": 33, "Cl 3p": 4, "the rest": 1}, "shares_of_the_lowest_empty_state_percent": {"C 2p": 77, "N 2p": 17, "the rest": 5}}, "structure": {"cell": {"a": 7.987, "b": 14.223, "c": 13.291, "beta": 95.98}, "sites": [["Zn", "4e", 0, 0.0411, 0.25], ["C", "8f", 0.0093, 0.2735, 0.475], ["C", "8f", 0.0125, 0.3299, 0.3915], ["C", "8f", 0.0785, 0.4147, 0.1171], ["C", "8f", 0.0854, 0.3012, 0.9463], ["C", "8f", 0.1672, 0.4404, 0.0393], ["N", "8f", 0.0997, 0.2495, 0.8644], ["N", "8f", 0.1682, 0.3847, 0.9567], ["H", "8f", 0.038, 0.187, 0.8569], ["H", "8f", 0.0781, 0.2079, 0.4822], ["H", "8f", 0.087, 0.3076, 0.3322], ["H", "8f", 0.0804, 0.4601, 0.1824], ["H", "8f", 0.1617, 0.2745, 0.807], ["H", "8f", 0.2342, 0.4084, 0.8999], ["H", "8f", 0.2399, 0.5044, 0.0377], ["Cl", "8f", 0.1021, 0.0511, 0.6312], ["Cl", "8f", 0.223, 0.1325, 0.3053]], "relaxed_in": "r²SCAN+rVV10", "starting_structure": "a measured one from the Crystallography Open Database"}, "ground_state": {"method": "r²SCAN+rVV10", "program": "our DFT code", "energy_above_hull_meV_per_atom": 166, "magnetic_order": "none"}, "notes_on_the_results": {"notes": ["What a shell has below the lowest energy that is counted, as in the 2s bands of N, O and F, is left out, so its count can be short. That limit may run through a band here, so the marks and centres of C 2p, N 2p and H 1s may depend on it.", "The remaining notes are on the crystal's structure and ground state.", "Its volume ends 9% smaller than in the measured structure from which it began. The calculation leaves out thermal and zero-point expansion."]}, "run_times": {"this_property": ["Our DFT code, r²SCAN+rVV10 single point with density of states (66 atoms, 48 k-points, 320-point k-mesh for the density of states): 1.8 min on 16 vCPUs (AMD EPYC)."]}}